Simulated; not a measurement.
{"formula": "Cs2TlAcCl6", "space_group": "P2_1/c", "property": "orbital make-up of the electronic states", "method": {"name": "r²SCAN+rVV10, with Löwdin's projections of the states", "program": "our DFT code", "known_error": "In our tests on 61 crystals, our DFT code and VASP agreed within 0.05 eV on a centre and 1 point on a share nine times in ten, but another choice of orbitals often changes a share by 10 to 60% of itself, and typically moves a centre by 0.1 eV, or by 0.3 for an early metal's d and 0.7 for a metal's p."}, "notes": ["Our DFT code projects the states on free atoms' orbitals, made orthogonal by Löwdin's method, and our own script averages over energy, so counts and shares are approximate.", "A shell's centre is the mean energy of the middle 80% of its filled states, over all its element's atoms, and its marks are the means around their 10% and 90% points. Its count includes its share of the bonds, so a formally empty shell has one too.", "Energies are from the valence-band top, and states are counted down to −12 eV, or −17 for Cs 5p, Tl 6s, Tl 6p, Ac 6d and Cl 3p. A shell may have gaps between its marks, so its centre is a mean and needn't be a level. Weight in a distant band can pull a mark far out, and the centre too.", "The shares of the highest filled and the lowest empty state are means over any states that are degenerate with them. Those within 0.3 eV can differ, since a flatter band nearby can outweigh that state.", "The rest of the states lies in shells that aren't named, such as most elements' outer s, or in no orbital, as between the atoms. Most metals' empty p shells aren't projected on, so their neighbours' counts and shares take in part of that weight.", "The empty d shell of Cs isn't projected on, so the other atoms' shares take in part of that weight.", "The d shell of Ac is wide enough to take in part of the neighbours' states, so its weight in the filled states can be too high.", "The f shell of Ac is empty in the free atom, so its count is mixed in from other states, and its weight in the filled states depends much on the projection.", "These states are calculated without spin–orbit coupling, which would split Cs 5p and Tl 6p.", "The remaining notes are on the crystal's structure and ground state.", "Without spin–orbit coupling, the gap in r²SCAN+rVV10 of a halide of Tl or Pb is typically about 10% too narrow.", "With spin–orbit coupling a gap in r²SCAN+rVV10 is usually too narrow, so it needn't be nearer the real one than the gap without."], "structure": {"cell": {"a": 7.718, "b": 8.535, "c": 13.511, "beta": 122.45}, "sites": [["Cs", "4e", 0.2159, 0.0794, 0.7505], ["Tl", "2a", 0, 0, 0], ["Ac", "2d", 0.5, 0, 0.5], ["Cl", "4e", 0.147, 0.1772, 0.4543], ["Cl", "4e", 0.2726, 0.712, 0.4455], ["Cl", "4e", 0.3647, 0.0357, 0.2581]], "relaxed_in": "r²SCAN+rVV10", "starting_structure": "a calculated one from the Alexandria database"}, "values": {"filled_shells": {"Cs 5p": {"electrons_per_atom": 6.0, "centre_eV": -6.6, "lower_mark_eV": -6.7, "upper_mark_eV": -6.5}, "Tl 6s": {"electrons_per_atom": 1.9, "centre_eV": -2.76, "lower_mark_eV": -4.1, "upper_mark_eV": -0.1}, "Tl 6p": {"electrons_per_atom": 0.7, "centre_eV": null, "lower_mark_eV": null, "upper_mark_eV": -1.5}, "Ac 6d": {"electrons_per_atom": 1.6, "centre_eV": null, "lower_mark_eV": null, "upper_mark_eV": -1.6}, "Ac 5f": {"electrons_per_atom": 0.4, "centre_eV": -1.42, "lower_mark_eV": -2.5, "upper_mark_eV": -0.9}, "Cl 3p": {"electrons_per_atom": 5.5, "centre_eV": -1.57, "lower_mark_eV": -2.5, "upper_mark_eV": -1.1}}, "shares_within_0.3_eV_of_the_valence_band_top_percent": {"Cl 3p": 60, "Tl 6s": 33, "Ac 6d": 2, "Ac 5f": 2, "the rest": 4}, "shares_within_0.3_eV_of_the_conduction_band_bottom_percent": {"Tl 6p": 51, "Ac 6d": 23, "Cl 3p": 4, "Ac 5f": 1, "the rest": 22}, "shares_of_the_highest_filled_state_percent": {"Cl 3p": 61, "Tl 6s": 33, "Ac 5f": 3, "the rest": 3}, "shares_of_the_lowest_empty_state_percent": {"Tl 6p": 49, "Ac 6d": 23, "Cl 3p": 2, "the rest": 26}}, "ground_state": {"method": "r²SCAN+rVV10", "program": "our DFT code", "energy_above_hull_meV_per_atom": 64, "magnetic_order": "none"}, "notes_on_the_results": {"notes": ["Part of Tl 6p lies far down, among the s bands, which pull its lower mark down to −14.2 eV, and can pull its centre too, which comes out at −4.39 eV, so neither is given as a value.", "Part of Ac 6d lies far down, among the s bands, which pull its lower mark down to −13.9 eV, and can pull its centre too, which comes out at −4.31 eV, so neither is given as a value.", "The highest energy at which Cs 5p holds most of the states is −6.53 eV, and the next band begins 2.35 eV above that."]}, "run_times": {"this_property": ["Our DFT code, r²SCAN+rVV10 single point with density of states (20 atoms, 36 k-points, 280-point k-mesh for the density of states): 2.0 min on 16 vCPUs (Intel Xeon)."]}}